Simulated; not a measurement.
{"film": "amorphous Ga–Zn oxide (Ga:Zn = 1:5)", "defect": "one added H", "method": "Plane-wave PAW DFT in VASP 6.6.1, with the potentials In_d, Ga_d_GW, Zn, O and H, at 450 eV, in a periodic amorphous cell of about 72 metal atoms, made self-consistent at the one k-point (¼, ¼, ¼). Each run begins with a rough one in PBEsol, which in a charged cell gives a BRMIX warning, as it starts from neutral atoms. Every run is a single point at a structure that r²SCAN relaxed in our DFT code, in a cell that a learned potential had quenched. A defect's structure is a minimum from a search about one site. It needn't be the lowest there, nor its charge the stable one. The cell has one defect for about 100 O, and a uniform background cancels any charge. Its O are matched to the perfect film's by the least movement, which also names any vacant site, and a distance from the defect is from the nearest of that site and its H. r²SCAN and LAK are meta-GGAs, and HSE06 is a screened hybrid. A quadrupole coupling, as NMR sees it, is C_Q = eQV_zz/h, where V_zz is the largest principal value in size of the electric field gradient at the nucleus, with the atoms at rest and no spin. η is that tensor's asymmetry, from 0 to 1, and near 1 the sign of C_Q means little. Q is 2.85783 for ²H, −25.58 for ¹⁷O, 772 for ¹¹⁵In, 107 for ⁷¹Ga and 122 for ⁶⁷Zn, in mb (Pyykkö, Mol. Phys. 116, 1328, 2018), the last good to 8%. The cores are frozen, so their polarisation is left out. The atoms described are any H, any hydroxyl's O, the nearest metal to any H on metal and, where electrons are trapped, the nearby metal or pair of metals whose spheres gain most s electrons in r²SCAN. Beside an H, those must also match the metals that hold the electrons in our DFT code. If that leaves no O or no metal, the most changed one is added, which is that within 4 Å whose 1s level the defect moves most, up or down. In, Ga and Zn count as bonded to O within 2.65, 2.35 and 2.5 Å, and to H within 2.45, 2.2 and 2.25, and H to O within 1.3.", "film's_making": "The film is modelled by 7 cubic, periodic and stoichiometric cells of 150 atoms, with no surface and no hydrogen of their own. A learned potential cooled each from a melt, at 30 K/ps from 1,900 to 700 K, at no pressure. Most compositions were cooled more slowly, but those like this one then tend to crystallise. 1 more of this film's cells was dropped for beginning to crystallise. r²SCAN relaxed the cells to zero pressure, though a cube keeps a shear stress of about 1 GPa, and aged them: it put a vacancy (neutral, and +2) or a proton at each O, or a hydride beside each metal atom, relaxed, undid that and relaxed again, and kept any form that was over 0.04 eV lower with no O–O or metal–metal bond. A wider search can still find lower ones. A sputtered or ALD film isn't made so, and its structure may differ.", "known_errors": "Against PySCF's r²SCAN with all electrons in 11 small molecules, the gradients at In, Ga and Zn were on average 10 to 12% too small with the usual potentials, and 2 to 4% with semicore ones, which free the next s and p shells. With either they were about 4% too small at O, and 3% too large at H. In four cells of amorphous InGaZnO₄, semicore potentials raised In's by 10%, Ga's by 9% and Zn's by 4%. No value here is corrected for that. In five defects' cells with the usual potentials, a cutoff of 600 eV or four k-points moved an element's in r²SCAN by under 1% on average. No larger cell was tried, and no second code has repeated a film.", "lab_check": "Against seven measured couplings of Zn, Ga and O in crystalline oxides and hydroxides, r²SCAN's median miss was 20%, which misses our bar of 15%, LAK's 20% and HSE06's 18%. r²SCAN's were 20 to 26% too small at three Ga, 43% at the one Zn, and up to 17% too large at three O. With semicore potentials, which we tried afterwards, its median miss was 18%. We found none at In or H, or in a film.", "series": "Quadrupole couplings: added H atoms in amorphous Ga–Zn oxide (Ga:Zn = 1:5)", "cell": {"name": "cell 6, site 113", "atoms_with_no_defect": "Ga12 Zn60 O78", "side_Å": 12.24, "film's_density_g/cm³": 5.27}, "charge": "−1", "hydrogen_is": "a hydroxyl", "atoms_within_4_Å_of_the_defect_or_described_below,_by_their_numbers_in_this_cell,_xyz_in_Å": "H 150: 0.00 0.00 0.00; O 108: 0.81 -0.03 0.57; O 138: -1.46 -0.02 -0.93; Zn 69: 1.72 0.94 -1.23; Zn 35: -0.41 -1.38 -1.82; Ga 0: -2.28 -0.30 0.68; Zn 33: 0.08 0.92 2.22; O 129: 0.30 2.28 -0.86; Zn 27: 1.57 -1.88 0.81; O 116: -1.87 1.26 1.60; O 113: -1.68 -2.01 1.14; O 76: 0.77 -0.17 -2.82; O 97: 0.64 -2.74 -0.85; Zn 32: -1.49 2.57 -0.01; Zn 60: -2.65 0.96 -2.09; Zn 63: 0.93 3.45 0.54; O 140: 0.62 2.73 2.30; O 135: 3.54 0.31 -0.78; O 93: 1.22 -2.37 2.63; Zn 58: -0.58 -3.69 0.34; Zn 52: -0.68 -2.36 2.87; O 124: 0.12 0.03 3.94; Zn 21: 3.52 0.60 2.18; Zn 46: 1.97 -0.76 3.41", "about_this_form": ["In r²SCAN this form's highest filled level lies over the conduction edge or within 0.3 eV of it, so in a larger cell the band may take its electrons.", "Its H is bonded as at charge +1, and metals nearby trap the two further electrons. Except in Ga-rich films with no In, such forms nearly always lie over their site's form at +1 in HSE06, even with the Fermi level at the conduction edge."], "nuclei": [{"nucleus": "²H of atom 150", "is": "a hydroxyl's H", "neighbours_(and_how_many_O_each_metal_has)": "nearest O at 0.987 and 1.73 Å; its O has Zn at 2.01 Å (4 O), Zn at 2.04 Å (4 O), Zn at 2.24 Å (5 O)", "C_Q_MHz": {"r²SCAN": 0.223, "LAK": 0.22, "HSE06": 0.224}, "η": {"r²SCAN": 0.09, "LAK": 0.09, "HSE06": 0.09}}, {"nucleus": "¹⁷O of atom 108", "is": "a hydroxyl's O", "neighbours_(and_how_many_O_each_metal_has)": "Zn at 2.01 Å (4 O), Zn at 2.04 Å (4 O), Zn at 2.24 Å (5 O); H at 0.987 Å", "from_the_defect_Å": 0.99, "in_the_perfect_film": "Zn at 1.87 Å (4 O), Zn at 2.00 Å (4 O), Zn at 2.02 Å (4 O), Zn at 2.12 Å (4 O)", "moved_from_there_Å": 1.47, "in_the_perfect_film_in_r²SCAN": {"C_Q_MHz": 2.52, "η": 0.75}, "C_Q_MHz": {"r²SCAN": -4.49, "LAK": -4.83, "HSE06": -4.57}, "η": {"r²SCAN": 0.85, "LAK": 0.75, "HSE06": 0.85}}, {"nucleus": "⁶⁷Zn of atom 21", "is": "a metal with a share of the trapped electrons", "neighbours": "O at 1.89 and 2.11 Å; nearest metal Zn at 2.40 Å", "from_the_defect_Å": 4.18, "in_the_perfect_film": "O at 1.85, 1.87, 2.07 and 2.37 Å; nearest metal Zn at 2.76 Å", "moved_from_there_Å": 0.57, "s_electrons_gained_in_r²SCAN": 0.13, "in_the_perfect_film_in_r²SCAN": {"C_Q_MHz": -40.1, "η": 0.84}, "C_Q_MHz": {"r²SCAN": -42.2, "LAK": -43.2, "HSE06": -44.4}, "η": {"r²SCAN": 0.92, "LAK": 0.91, "HSE06": 0.88}}, {"nucleus": "⁶⁷Zn of atom 46", "is": "a metal with a share of the trapped electrons", "neighbours": "O at 1.94, 2.04 and 2.08 Å; nearest metal Zn at 2.40 Å", "from_the_defect_Å": 4.01, "in_the_perfect_film": "O at 1.93, 1.94, 1.97 and 2.12 Å; nearest metal Zn at 2.85 Å", "moved_from_there_Å": 0.46, "s_electrons_gained_in_r²SCAN": 0.07, "in_the_perfect_film_in_r²SCAN": {"C_Q_MHz": 24.4, "η": 0.45}, "C_Q_MHz": {"r²SCAN": -16.5, "LAK": -17.1, "HSE06": -17.6}, "η": {"r²SCAN": 0.47, "LAK": 0.45, "HSE06": 0.45}}], "other_atoms_within_4_Å": {"columns": "the atom (and its neighbours), its distance from the defect in Å, C_Q in MHz in the perfect film in r²SCAN, the same here in r²SCAN, LAK and HSE06, and η here in r²SCAN", "rows": ["O 138 (GaZn2) 1.73 4.29 4.15 3.90 4.29 0.38", "Zn 69 (5 O, was 4 O) 2.31 -19.4 -20.2 -20.7 -20.8 0.75", "Zn 35 (4 O) 2.32 19.0 17.2 17.5 17.6 0.46", "Ga 0 (4 O) 2.40 12.9 13.3 13.2 13.8 0.64", "Zn 33 (4 O) 2.40 18.0 15.4 15.6 15.6 0.71", "O 129 (Zn4) 2.45 -1.88 -1.86 -1.77 -1.92 0.84", "Zn 27 (4 O) 2.58 -18.4 27.0 27.4 27.0 0.32", "O 116 (GaZn3) 2.76 -1.58 -2.15 -2.08 -2.27 0.74", "O 113 (GaZn3) 2.85 2.63 2.84 2.73 2.94 0.89", "O 76 (Zn4) 2.93 1.81 1.71 1.64 1.76 0.47", "O 97 (Zn4) 2.94 -2.00 2.76 2.61 2.84 0.89", "Zn 32 (4 O) 2.97 -18.7 -18.3 -18.6 -18.7 0.76", "Zn 60 (4 O) 3.51 17.6 16.2 16.4 16.4 0.19", "Zn 63 (4 O) 3.62 20.8 23.1 23.4 23.8 0.83", "O 140 (GaZn2) 3.63 4.20 4.25 3.98 4.45 0.79", "O 135 (Zn4, was Zn5) 3.63 -2.65 -2.54 -2.41 -2.62 0.82", "O 93 (Zn3, was Zn4) 3.74 -1.53 2.00 1.96 2.06 0.89", "Zn 58 (4 O) 3.75 29.8 28.8 29.4 -29.8 0.98", "Zn 52 (4 O) 3.77 21.5 -22.0 -22.3 -23.2 0.95", "O 124 (GaZn3) 3.94 2.18 -2.73 -2.57 -2.81 0.07"]}, "run_times": ["r²SCAN ground state, with core levels and field gradients, in VASP, 2 runs (150 to 151 atoms): 431 to 452 s each on 16 vCPUs (AMD EPYC, Intel Xeon).", "LAK ground state, with core levels and field gradients, in VASP (151 atoms): 1,009 s on 16 vCPUs (Intel Xeon).", "HSE06 ground state, with core levels and field gradients, in VASP (151 atoms): 2,444 s on 16 vCPUs (AMD EPYC)."]}